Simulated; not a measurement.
{"formula": "KLuW2O8", "space_group": "C2/c", "property": "refractive index and optical absorption", "method": {"name": "r²SCAN by independent particles, moved to HSE06's gap, without excitons, local fields, phonons or spin–orbit coupling", "program": "dft", "known_error": "In our tests on 54 crystals with direct gaps over 1.2 eV, it missed the refractive index measured below the gap by 3% on average, while Abbe numbers were about a quarter too high, and absorption near the edge was often only half the measured."}, "notes": ["If p, d or f levels of W form a band edge, spin–orbit coupling mixes them, which can brighten a weak or forbidden transition, though not one that parity forbids, and can shrink the spread between polarisations.", "r²SCAN puts lutetium's filled 4f level too high, so it may form the valence top here or mix into it, where a real crystal's doesn't.", "The onsets share the error of HSE06's gap. In our tests on 35 oxides of early transition metals to which it gave over 4 eV, HSE06's gap was always wider than the measured one, mostly an edge of absorption, by 1.0 eV on average.", "Coordinates of k are in the reciprocal axes of the conventional cell.", "The remaining notes are on the crystal's structure and ground state.", "In a wide-gap oxide of Ti, V, Nb, Ta, Mo or W, the gap in r²SCAN is typically 0 to 15% below the measured edge of absorption, by our tests."], "caution": "The crystal's structure or ground state is in some doubt; see the notes after the results.", "structure": {"cell": {"a": 10.631, "b": 10.242, "c": 7.49, "beta": 130.85}, "sites": [["K", "4e", 0, 0.201, 0.25], ["Lu", "4e", 0, 0.773, 0.25], ["W", "8f", 0.1978, 0.4994, 0.2353], ["O", "8f", 0.0219, 0.3903, 0.967], ["O", "8f", 0.1258, 0.0849, 0.6893], ["O", "8f", 0.1919, 0.4238, 0.4447], ["O", "8f", 0.2202, 0.1573, 0.1209]], "relaxed_in": "r²SCAN", "starting_structure": "a measured one from the Crystallography Open Database"}, "values": {"refractive_index_at_long_wavelengths": 2.08, "electronic_permittivity": 4.32, "refractive_index_at_589_nm": 2.13, "refractive_index_at_589_nm_by_polarisation": {"at 65° from c": 2.09, "at 24° from a": 2.15, "along b": 2.15}, "birefringence_at_long_wavelengths": 0.051, "birefringence_at_589_nm": 0.055, "abbe_number": 30, "onset_of_direct_absorption_at_1_per_μm_eV": 5.2, "onset_above_band_gap_eV": 0.13, "onset_of_direct_absorption_at_10_per_μm_eV": 5.36, "direct_absorption_at_589_nm_per_μm": 0, "efficiency_of_an_ideal_solar_cell_0.5_μm_thick_by_direct_absorption_percent": 0.0}, "measured": ["Measured: refractive index 2.03 (monoclinic I2/c, at 1000 nm, middle principal value)."], "ground_state": {"method": "r²SCAN", "program": "dft", "energy_above_hull_meV_per_atom": 0, "magnetic_order": "none"}, "notes_on_the_results": {"notes": ["Every transition is moved up by 1.09 eV, which makes the least direct gap 5.10 eV, as in HSE06. The band gap in HSE06 is 5.07 eV, and without phonons nothing is absorbed between the two.", "The transition across r²SCAN's least direct gap, at a point near k = (0, 0.42, 0), is weak: its Kane energy 2|p|²/m is 0.01 eV, as a mean over polarisations. The first transition at that point whose mean Kane energy is 1 eV or more lies 1.07 eV higher.", "Some polarisation reaches 1 per μm at 5.16 eV, and at 5.30 eV all of them do, a spread of 0.14 eV. The first polarisation lies along b and the last at 15° from c, 90° apart.", "Up to 12 eV, the mean ε₂, smoothed, has peaks of 7.6 at 6.2 eV and 4.9 at 10.5 eV.", "The remaining notes are on the crystal's structure and ground state.", "Learned potentials relaxed some other structures of this formula and put them higher, and DFT didn't calculate them, so one may still be lower."]}, "run_times": {"this_property": ["HSE06 single point with band energies (24 atoms, 16 k-points, bands at 4 k-points): 37 s on 16 vCPUs (AMD EPYC).", "r²SCAN single point with independent-particle optics, 2 runs (24 atoms, 60 k-points): 44 s (1 k-point for the optics, 71 empty bands) and 14 min (99 empty bands) on 4 vCPUs (AMD EPYC).", "Together these used 69 vCPU-minutes."]}}